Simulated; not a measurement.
{"formula": "BaCu8As4", "space_group": "I4/m", "property": "optical response and colour of a metal", "method": {"name": "r²SCAN", "program": "dft", "known_error": "In our tests on 21 metals, its reflectance near 633 nm missed the measured one by 4 percentage points in the median, but by 19 to 28 in copper, TiN and AuAl₂, and in an earlier test by 38 in VN."}, "notes": ["The spectrum is that of independent particles, without local fields or spin–orbit coupling. The free electrons' damping isn't calculated, but taken as 0.1 eV. The transitions between bands are smeared by 0.1 eV, and their lifetimes, which would smooth peaks and dips, are left out.", "A reflectance is a flat surface's at normal incidence, and the colour is that of its mirror reflection in daylight. They and ε are means over polarisations. The film is free-standing and has that mean ε, and the sunlight is AM1.5G. The sphere is far smaller than the wavelength, and a value for a range is a mean over photon energy.", "r²SCAN puts the filled d bands of Cu too high, so any transitions from them begin too low, in a true metal by some tenths of an eV.", "The lowest plasmon is taken as the first energy at which ε₁ rises through zero with an ε₂ under 2, or under 5 if that zero is sharp. The strongest peak of energy loss can lie far higher. Over 8 eV ε₁ often grazes zero, so the plasmon can be many eV wide, and another zero could have counted. Its energy hasn't been tested against measurement."], "structure": {"cell": {"a": 10.443, "c": 3.928}, "sites": [["Ba", "2a", 0, 0, 0], ["Cu", "8h", 0.0159, 0.3746, 0], ["Cu", "8h", 0.2156, 0.6693, 0], ["As", "8h", 0.241, 0.427, 0]], "relaxed_in": "r²SCAN", "starting_structure": "a measured one from the Crystallography Open Database"}, "values": {"unscreened_plasma_energy_of_free_electrons_eV": 3.29, "least_unscreened_plasma_energy_over_polarisations_eV": 2.47, "polarisation_of_plasmon_and_onset": "along c", "lowest_plasmon_eV": 13.6, "interband_onset_eV": null, "reflectance_percent": {"450 nm": 45, "550 nm": 44, "633 nm": 42, "650 nm": 42}, "permittivity_at_633_nm": {"ε1": 7.3, "ε2": 14}, "interband_ε2": {"0.5 eV": 32, "0.75 eV": 11, "1 eV": 10, "1.25 eV": 13, "1.5 eV": 17, "2 eV": 13, "3 eV": 14, "5 eV": 7.2}, "colour_CIELAB": {"L*": 72, "a*": -2, "b*": -1, "C*": 2}, "sunlight_absorbed_by_an_opaque_piece_percent": 54, "daylight_through_a_10_nm_film_percent": 29, "width_of_hyperbolic_range_eV": 0.0, "absorption_of_a_small_sphere_in_water_um2_per_um3": {"400 to 700 nm": 14, "700 to 1350 nm": 7.2}, "mean_interband_ε2_from_800_to_2500_nm": 14}, "ground_state": {"method": "r²SCAN", "program": "dft", "energy_above_hull_meV_per_atom": 0, "magnetic_order": "none"}, "notes_on_the_results": {"notes": ["The DFT code found the electrons' ground state again for the spectrum, with its own PAW datasets, at the structure that an earlier build had relaxed. The spectrum's ε₁ includes, at each photon energy, the part from the empty bands above those that are summed, and from the atoms' cores where their datasets allow that.", "The free electrons' plasma energy is 3.29 eV (2.5 across c and 4.5 along c). The plasmon is given for light polarised along c, where the crystal conducts best. That polarisation's ε₁ first rises through zero at 1.21 eV, but with an ε₂ of 5.8 that is too damped to count as a plasmon. The lowest zero that is sharp, or has little loss, is the plasmon at 13.60 eV.", "Up to 8 eV, the mean ε₂ of the transitions between bands has a local peak of 17 at 1.5 eV. For light polarised along c, the ε₂ of the transitions between bands is already over 1 at 0.3 eV, the lowest energy that is looked at, so no onset is given. A clear window, in which it stays under 1 just above the plasmon, is looked for only where the plasmon lies under 5 eV.", "Between 0.5 and 5 eV, a small sphere of it in water absorbs with its most prominent peak at 1.12 eV, where its cross-section for each volume is 9.3 μm² per μm³ and ε is −2.9 + 5.9i for the polarisation that absorbs most. By 5 eV that cross-section has risen further, to 61. The sphere's plasmon needs ε₁ near −3.5 and a small ε₂.", "From 4.70 eV to 5.93 eV, ε₁ is negative for one polarisation and positive for another, and that is the widest of several such stretches. But to count as hyperbolic it has to be larger in size than ε₂ in both, and no such range is 0.05 eV wide. Within that stretch it comes nearest at 5.36 eV, where ε is 0.44 + 6.6i across c and −0.41 + 6.2i along c."]}, "run_times": {"this_property": ["r²SCAN single point with independent-particle optics (13 atoms, 324 k-points, 70 empty bands, k·p interpolation between 162 of the k-points): 48 s on 16 vCPUs (Intel Xeon)."]}}